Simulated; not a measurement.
{"material": "amorphous Ge₁₅Te₈₅", "family": "selector and phase-change alloys", "design": {"base": "Te", "second": "Ge", "second_percent": 15, "third": null, "third_percent": 0, "fourth": null, "fourth_percent": 0}, "nominal_atomic_percent": {"Ge": 15.0, "Te": 85.0}, "method": "One cell of this glass, which learned potentials quenched from the melt and DFT then relaxed. One cell's values scatter about the glass's. The melts were cooled under a load, which was chosen to bring six trial glasses near their measured densities. So fast a quench leaves more disorder than a real glass has, and the composition may really crystallise or unmix. The cells were relaxed in r²SCAN+rVV10 at one k-point, without spin, first by VASP and then more tightly by our DFT code, which moved this cell's atoms by up to 0.29 Å. The density, the neighbours, the spectrum and HSE06's levels are our DFT code's, of the cells as it left them. The moduli, the formation energy and any dielectric constant are VASP's, of the cells as VASP had left them. A cell counts as relaxed if no force is over 0.15 eV/Å. A learned potential proposes how the ions follow a strain or a field, and directions in which it slides are pinned. That can leave one cell's modulus a fifth too high. The moduli are Voigt's averages, an upper bound. Neighbours are counted within 0.4 Å of the sum of their covalent radii but not across four-membered rings, and their means are over the atoms. The mean bond length averages each kind of bond's median. The formation energy is from the elements' crystals and molecules, whose runs had their own cutoff and k-meshes, with no correction. The electrons' responses are plain r²SCAN's. The spectrum is our DFT code's, of independent electrons on a 2×2×2 mesh, with the empty bands raised by HSE06's shift. Tauc's line is fitted where α is 100,000 to 400,000 per cm. The index is at 1550 nm, from that spectrum alone. The index leaves out the defects' absorption, below the Tauc gap or under 0.25 eV in r²SCAN. A nearly gapless cell's index can be a fifth from the others'. In plain r²SCAN this cell's gap is 0.50 eV at Γ, but 0.38 eV on the spectrum's mesh, so a gap at Γ overstates its band gap.", "check_against_measurements": {"summary": "Against measurements on chalcogenide films and glasses, this method's mean error, and its root-mean-square error in a change, were: density 3% low and 4% (32 cases, and 1 with no value); Young's modulus 14% low and 20% (32 cases); index 7% high and 11% (18 cases); dielectric constant κ 4% high and 24% (8 cases, and 2 with no value); Tauc gap 22% low and 29% (27 cases). Over amorphous materials of all sorts, they were 1% high and 2% for 50 bond lengths, and 1% high and 13% for 53 coordination numbers. Between like materials the Tauc gap did no better than predicting no change. There were too few cases to judge dielectric constant κ. No formation energy or thermal conductivity was compared. The check didn't have our DFT code's relaxation, spectra and levels, so the errors with those are untested.", "properties": {"density": {"bar": "met", "least_change_taken_as_resolved": "10%"}, "Young's modulus": {"bar": "missed, with an error in a change of 20%, against a bar of 13% and 44% for predicting no change", "least_change_taken_as_resolved": "22%"}, "refractive index": {"bar": "missed, with an error in a change of 11%, against a bar of 3.5% and 22% for predicting no change", "least_change_taken_as_resolved": "13%"}, "mean bond length": {"bar": "missed, with an error in a change of 2.7% among films, against a bar of 2% and 22% for predicting no change", "least_change_taken_as_resolved": "4%"}, "mean coordination number": {"bar": "missed, with an error in a change of 13% (15% among films), against a bar of 10% and 69% for predicting no change", "least_change_taken_as_resolved": "17%"}}, "failed": {"Tauc gap, between like materials": "an error in a change of 29%, against a bar of 9% and 24% for predicting no change"}}, "atoms_in_the_cell": {"Ge": 15, "Te": 85}, "density_g_per_cm3": 5.601, "youngs_modulus_gpa": null, "mean_coordination": 2.4, "mean_bond_length_angstrom": 2.741, "formation_energy_ev_per_atom": 0.098, "refractive_index": 4.751, "tauc_gap_ev": 0.607, "bulk_modulus_gpa": null, "shear_modulus_gpa": null, "hse06_gap_between_levels_at_gamma_ev": 0.761, "failures": ["It gave no response to a field. As VASP had left it, its gap in r²SCAN is under 0.25 eV, which is too narrow for a finite field."], "structure_from_the_learned_potential": {"cubic_cell_side_angstrom": 15.178, "positions_angstrom": {"Ge": [[1.188, 7.785, 4.353], [2.101, 12.318, 11.828], [14.893, 1.905, 8.119], [2.747, 15.012, 6.037], [8.54, 3.576, 11.208], [3.912, 5.11, 13.095], [3.5, 4.594, 4.957], [13.213, 4.747, 6.175], [3.767, 1.21, 2.687], [3.829, 5.921, 9.396], [3.337, 14.64, 14.464], [5.242, 2.415, 7.856], [14.337, 10.47, 6.509], [1.775, 9.395, 2.369], [5.582, 12.204, 12.155]], "Te": [[9.172, 14.454, 11.972], [7.103, 10.058, 9.412], [11.003, 13.249, 2.829], [12.625, 6.96, 11.441], [5.241, 1.756, 10.382], [1.65, 0.212, 8.371], [7.782, 7.904, 1.984], [15.083, 12.198, 4.61], [10.056, 5.225, 12.779], [6.226, 11.907, 5.627], [9.262, 9.503, 4.101], [4.29, 7.912, 7.406], [7.151, 4.014, 7.092], [2.003, 13.112, 0.998], [1.719, 7.86, 10.713], [7.403, 0.492, 3.399], [7.854, 10.937, 12.03], [3.693, 10.754, 13.137], [12.908, 3.863, 14.188], [9.269, 8.249, 9.162], [1.145, 5.608, 12.444], [6.048, 10.036, 1.277], [14.506, 11.666, 8.893], [15.074, 6.663, 1.108], [15.006, 4.508, 8.671], [3.019, 3.468, 11.09], [13.311, 0.697, 9.85], [9.339, 6.735, 5.924], [2.523, 12.411, 5.709], [11.525, 4.005, 3.63], [0.303, 9.201, 13.515], [7.746, 3.696, 0.398], [6.649, 3.054, 13.048], [12.086, 1.262, 14.844], [13.688, 0.642, 1.939], [12.872, 13.808, 8.053], [8.665, 12.866, 14.793], [0.645, 4.039, 1.697], [11.501, 13.012, 14.934], [12.522, 6.706, 2.537], [12.418, 10.912, 3.356], [8.48, 7.444, 13.003], [11.689, 9.548, 12.323], [3.461, 1.911, 0.183], [6.581, 6.521, 14.879], [10.426, 1.737, 12.119], [13.712, 1.978, 5.807], [8.764, 13.465, 8.793], [5.859, 14.197, 13.841], [3.037, 3.728, 7.357], [10.935, 1.322, 7.125], [14.784, 14.033, 0.053], [11.672, 10.825, 6.406], [4.108, 10.545, 3.221], [2.824, 7.725, 0.533], [11.462, 8.81, 14.948], [8.374, 0.998, 8.338], [9.007, 5.242, 3.586], [1.564, 1.128, 4.082], [13.981, 9.763, 0.698], [8.505, 11.822, 2.344], [2.166, 14.889, 12.166], [8.749, 12.899, 6.092], [0.391, 3.063, 14.207], [6.56, 5.615, 9.328], [10.325, 1.44, 4.42], [12.64, 4.141, 10.109], [5.27, 3.11, 3.706], [13.686, 8.023, 4.769], [11.137, 10.288, 9.153], [5.317, 0.213, 6.44], [7.017, 9.26, 5.85], [0.941, 5.139, 4.622], [11.029, 5.106, 7.852], [1.622, 8.773, 6.807], [4.249, 5.696, 1.836], [11.538, 13.027, 12.014], [5.118, 14.174, 2.694], [4.689, 6.868, 4.554], [5.185, 12.777, 9.636], [2.498, 11.938, 9.269], [4.812, 7.224, 11.655], [14.325, 7.934, 9.487], [8.833, 1.134, 1.137], [14.87, 11.714, 12.56]]}}, "structure_relaxed_by_dft": {"cubic_cell_side_angstrom": 15.238, "positions_angstrom": {"Ge": [[1.086, 7.734, 4.201], [1.894, 12.407, 11.796], [14.938, 1.819, 8.369], [2.784, 15.212, 5.989], [8.75, 3.694, 11.543], [3.723, 5.194, 13.182], [3.454, 4.667, 4.934], [13.33, 4.666, 6.436], [3.739, 1.287, 2.604], [4.09, 5.94, 9.466], [3.478, 14.786, 14.386], [5.165, 2.574, 7.877], [14.447, 10.464, 6.468], [1.796, 9.461, 2.317], [5.615, 12.331, 12.023]], "Te": [[8.942, 15.121, 12.261], [7.15, 9.867, 9.212], [11.087, 13.221, 2.943], [13.463, 7.737, 11.877], [5.222, 1.893, 10.391], [1.835, 0.38, 8.385], [7.72, 7.928, 1.72], [0.036, 12.227, 4.618], [10.246, 5.439, 12.764], [6.262, 11.936, 5.489], [9.326, 9.337, 4.215], [4.315, 8.088, 7.299], [7.354, 3.996, 7.344], [2.235, 13.343, 0.988], [2.16, 7.69, 10.423], [7.387, 0.488, 3.462], [7.582, 10.627, 11.985], [3.646, 10.915, 12.947], [13.01, 3.962, 14.102], [9.462, 8.358, 9.066], [1.105, 5.723, 12.388], [6.026, 10.07, 1.171], [14.696, 11.634, 8.957], [15.123, 6.665, 1.157], [15.008, 4.435, 8.798], [3.043, 3.567, 11.072], [13.746, 0.487, 10.282], [9.326, 6.814, 5.713], [2.601, 12.591, 5.707], [11.378, 3.705, 3.791], [0.335, 9.154, 13.355], [8.117, 3.345, 0.377], [6.872, 2.765, 13.165], [12.143, 1.354, 14.644], [13.63, 0.781, 1.682], [12.898, 13.859, 8.358], [9.086, 11.754, 14.931], [0.648, 4.09, 1.634], [11.408, 13.311, 14.955], [12.46, 6.589, 2.542], [12.56, 10.812, 3.296], [8.14, 7.238, 12.701], [11.443, 9.579, 12.491], [3.608, 2.017, 0.08], [6.572, 6.318, 14.927], [10.637, 1.884, 11.167], [13.618, 1.826, 6.154], [8.158, 13.583, 9.184], [5.975, 14.072, 13.955], [2.972, 3.854, 7.349], [10.815, 1.254, 7.504], [14.832, 13.807, 0.398], [11.815, 11.256, 6.577], [4.117, 10.497, 3.168], [2.771, 7.744, 0.482], [11.687, 8.431, 15.08], [8.101, 1.103, 8.425], [8.957, 5.041, 3.617], [1.517, 1.21, 4.01], [13.721, 10.008, 0.819], [8.591, 11.979, 2.446], [2.091, 14.976, 12.202], [8.592, 13.006, 6.402], [0.445, 3.255, 14.104], [7.477, 5.308, 9.785], [10.347, 1.214, 4.733], [12.611, 4.526, 10.365], [5.242, 3.191, 3.664], [13.646, 7.967, 4.687], [11.173, 10.518, 9.194], [5.374, 0.378, 6.445], [6.961, 9.264, 5.866], [0.893, 5.063, 4.587], [11.188, 5.29, 8.069], [1.519, 8.722, 6.713], [4.232, 5.699, 1.809], [11.026, 13.309, 12.155], [5.116, 14.317, 2.679], [4.626, 6.94, 4.502], [5.278, 13.227, 9.537], [2.246, 11.866, 9.23], [4.668, 7.363, 11.814], [14.478, 8.059, 9.309], [8.987, 0.843, 1.238], [14.835, 11.737, 12.861]]}}, "structure_as_vasp_had_left_it": {"cubic_cell_side_angstrom": 15.228, "positions_angstrom": {"Ge": [[1.028, 7.724, 4.193], [1.898, 12.395, 11.815], [14.936, 1.792, 8.332], [2.821, 15.199, 5.987], [8.739, 3.695, 11.525], [3.794, 5.201, 13.158], [3.441, 4.652, 4.955], [13.317, 4.667, 6.407], [3.742, 1.289, 2.587], [4.137, 5.98, 9.446], [3.437, 14.814, 14.339], [5.189, 2.552, 7.879], [14.426, 10.501, 6.495], [1.784, 9.473, 2.338], [5.545, 12.288, 12.007]], "Te": [[8.948, 15.054, 12.189], [7.135, 9.88, 9.205], [11.118, 13.255, 2.972], [13.459, 7.706, 11.875], [5.244, 1.825, 10.381], [1.828, 0.332, 8.378], [7.729, 7.922, 1.8], [0.048, 12.236, 4.636], [10.233, 5.447, 12.744], [6.248, 11.94, 5.498], [9.321, 9.362, 4.203], [4.32, 8.13, 7.314], [7.333, 4.012, 7.31], [2.252, 13.369, 0.999], [2.167, 7.72, 10.424], [7.394, 0.494, 3.45], [7.552, 10.62, 11.991], [3.606, 10.941, 13.084], [13.012, 3.963, 14.064], [9.417, 8.301, 9.062], [1.147, 5.719, 12.374], [6.037, 10.072, 1.216], [14.669, 11.705, 8.924], [15.125, 6.665, 1.15], [15.01, 4.414, 8.774], [3.086, 3.547, 11.071], [13.71, 0.467, 10.231], [9.291, 6.82, 5.74], [2.617, 12.562, 5.771], [11.381, 3.758, 3.763], [0.329, 9.133, 13.367], [8.09, 3.401, 0.386], [6.862, 2.79, 13.16], [12.141, 1.346, 14.596], [13.628, 0.783, 1.664], [12.799, 13.842, 8.301], [9.06, 11.775, 14.971], [0.635, 4.08, 1.64], [11.407, 13.304, 14.978], [12.413, 6.608, 2.506], [12.596, 10.846, 3.316], [8.146, 7.273, 12.731], [11.461, 9.588, 12.435], [3.62, 2.049, 0.061], [6.559, 6.345, 14.956], [10.635, 1.882, 11.159], [13.641, 1.822, 6.092], [8.317, 13.545, 9.126], [5.928, 14.184, 13.787], [2.981, 3.834, 7.374], [10.84, 1.27, 7.462], [14.811, 13.761, 0.447], [11.736, 11.204, 6.565], [4.105, 10.5, 3.205], [2.758, 7.744, 0.506], [11.641, 8.47, 15.067], [8.145, 1.031, 8.412], [8.931, 5.065, 3.619], [1.521, 1.192, 4.007], [13.73, 9.982, 0.802], [8.614, 11.988, 2.51], [1.967, 14.98, 12.2], [8.642, 12.969, 6.37], [0.461, 3.254, 14.093], [7.434, 5.296, 9.751], [10.352, 1.245, 4.687], [12.612, 4.526, 10.345], [5.245, 3.196, 3.662], [13.576, 7.957, 4.659], [11.207, 10.388, 9.205], [5.416, 0.366, 6.442], [6.95, 9.258, 5.888], [0.872, 5.048, 4.606], [11.164, 5.277, 8.054], [1.429, 8.743, 6.718], [4.231, 5.678, 1.83], [11.013, 13.228, 12.168], [5.116, 14.308, 2.664], [4.591, 6.943, 4.544], [5.076, 13.005, 9.492], [2.4, 11.745, 9.279], [4.711, 7.393, 11.792], [14.519, 8.066, 9.292], [8.996, 0.886, 1.223], [14.814, 11.711, 12.823]]}}, "notes_on_the_results": {"why_null": "Values of youngs_modulus_gpa, bulk_modulus_gpa and shear_modulus_gpa that aren't known to be sound are left out."}, "run_times": ["melt and quench on a learned NEP in LAMMPS, and an anneal on PET-MAD-S 1.6, 6 runs (100 atoms): 1,065 to 1,109 s each on 4 vCPUs (AMD EPYC).", "r²SCAN+rVV10 relaxation in our DFT code, 6 runs (100 atoms): 65 to 520 s each on 8 vCPUs (AMD EPYC, Intel Xeon).", "r²SCAN optical spectrum and HSE06 levels in our DFT code, 6 runs (100 atoms): 127 to 202 s each on 16 vCPUs (AMD EPYC, Intel Xeon)."]}